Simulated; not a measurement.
{"material": "amorphous Al₂Si₂O₇ on monolayer MoSe₂", "family": "amorphous insulators on monolayer channels", "design": {"channel": "MoSe2", "host": "Si", "guest": "Al", "share": 0.5, "nitrogen": 0}, "what": "one periodic stack of amorphous Al₂Si₂O₇ and monolayer MoSe₂, with two interfaces", "formula": "Al26Mo12H8O95Se24Si26", "method": "A stack is periodic, with one perfect trigonal prismatic sheet of 12 formula units between the two faces of a film of the insulator. The film was melted and quenched alone by the learned potential PET-MAD, with every mass set to 25 u, and four hydrogens on each face, which extra anions balance (two H₂O in an oxide). Restraints kept it within 21 Å, the anions apart, and each hydrogen on an anion near its face. That potential, with D3's dispersion, laid the sheet on the film and set the stack's height. Then r²SCAN+rVV10 relaxed its atoms for up to about eight steps at Γ, and r²SCAN at one other k-point lined up the sheet and the film's middle by the potentials at their atoms. The insulator's edges are medians over 6 cells of the glass alone, which PET-MAD quenched and r²SCAN relaxed. They are from PBE0 with 1/ε∞ of exact exchange, in one snapshot of PET-MAD's zero-point and 300 K vibrations. The sheet is cut from the 2H crystal, as r²SCAN+rVV10 relaxes that. Its edges are the free sheet's in HSE06, each moved as spin–orbit coupling moves r²SCAN's. The code is our DFT code, but for the crystal, the spin–orbit shifts and the glass's ε∞, which are VASP's.", "check_against_measurements": {"summary": "This method failed its check, against 20 barriers for holes by photoemission on MoS₂ and WS₂ of one or more layers. A change of insulator was 1.31 eV off (root mean square), where 0.5 was allowed and predicting no change gives 1.28. The values were 1.0 eV off, and the worst, one each of TiO₂ and ZnO, 2.5 eV. Three changes of channel on silica were 0.95 eV off, against 0.57. Six conduction edges by internal photoemission were from 0.4 eV too low to 1.4 eV too high. These figures are from before hydrogen was tethered to the anions in the melt. The channel's gap, which the barrier for electrons subtracts, is unchecked, as are the density, the permittivity and the bonds.", "properties": {}}, "caveats": ["The barriers rest on the dipoles of the film's faces, which the potential and the assumed amount of hydrogen set, and the standard errors leave that out. The potential feels no long-range field, and nothing keeps a film unpolarised. So a stack's barriers are for the film's middle, between faces whose own can differ by 2 eV. An insulator that is grown on a sheet may meet it quite differently, and its screening of the sheet's gap isn't included.", "A stack has a gap if r²SCAN gives it over 0.3 eV at its one k-point. The others are averaged in, and the mean is unsound if they are the majority.", "By our own rule, a cell is partly crystallised if its cations' strongest Bragg peak is over half a perfect crystal's. Glassy ones have 0.15 to 0.4 of it, and some lie between.", "The hybrid's gaps of these glasses can miss those of real films by about 2 eV either way. Silica's is 9.9 eV against a measured 8.9 (Afanas'ev and Stesmans, 2000).", "The quick quench leaves defects in some films, such as molecules of water, or silicon with under four anions."], "this_stack": {"electron_barrier_ev": 2.567, "hole_barrier_ev": 4.188, "r2scan_gap_at_one_k_point_ev": 2.001}, "mean_of_all_stacks": {"electron_barrier_ev": 2.171, "hole_barrier_ev": 4.585, "percent_with_a_gap": 100.0}, "partly_crystallised": false, "strongest_bragg_peak_of_the_cations": 0.166, "closest_pair_across_without_hydrogen": {"atoms": "Se–O", "angstrom": 3.06}, "hydrogens_on_no_anion": 0, "oxygens_with_two_or_more_hydrogens": 2, "silicons_with_under_four_anions": 0, "quench_ps": 14.1, "structure_from_learned_potential": {"lattice_angstrom": [[11.46, 0.0, 0.0], [-5.73, 9.924, 0.0], [0.0, 0.0, 26.465]], "sites_fractional": [["Mo", 0.153, 0.6547, 0.0658], ["Se", 0.8189, 0.3222, 0.004], ["Se", 0.8198, 0.3214, 0.1292], ["Mo", 0.3205, 0.9884, 0.0656], ["Se", 0.9848, 0.6542, 0.0036], ["Se", 0.9872, 0.6556, 0.1287], ["Mo", 0.1525, 0.1545, 0.0661], ["Se", 0.8191, 0.8212, 0.0043], ["Se", 0.8199, 0.8223, 0.1288], ["Mo", 0.3195, 0.4885, 0.0665], ["Se", 0.9855, 0.1544, 0.0041], ["Se", 0.9854, 0.1566, 0.128], ["Mo", 0.4866, 0.8215, 0.066], ["Se", 0.1536, 0.4882, 0.0034], ["Se", 0.153, 0.4894, 0.1286], ["Mo", 0.4848, 0.3202, 0.0675], ["Se", 0.1524, 0.9879, 0.0034], ["Se", 0.1547, 0.9876, 0.1279], ["Mo", 0.6519, 0.654, 0.067], ["Se", 0.3196, 0.3214, 0.0041], ["Se", 0.3174, 0.3212, 0.1292], ["Mo", 0.8188, 0.9886, 0.0663], ["Se", 0.4868, 0.654, 0.0037], ["Se", 0.4857, 0.6556, 0.1291], ["Mo", 0.6528, 0.1547, 0.0664], ["Se", 0.3198, 0.8211, 0.0031], ["Se", 0.3197, 0.8219, 0.128], ["Mo", 0.819, 0.488, 0.067], ["Se", 0.4867, 0.1562, 0.0037], ["Se", 0.4858, 0.1531, 0.1291], ["Mo", 0.9866, 0.8215, 0.0662], ["Se", 0.6505, 0.4855, 0.0057], ["Se", 0.6522, 0.488, 0.1298], ["Mo", 0.9866, 0.3227, 0.066], ["Se", 0.6529, 0.9887, 0.0034], ["Se", 0.6527, 0.9881, 0.1286], ["O", 0.7124, 0.5727, 0.5981], ["O", 0.4187, 0.1792, 0.8096], ["O", 0.2894, 0.2017, 0.5072], ["Al", 0.6157, 0.249, 0.3599], ["O", 0.3325, 0.7359, 0.4098], ["O", 0.1978, 0.9798, 0.5997], ["O", 0.627, 0.0998, 0.5321], ["O", 0.6176, 0.9703, 0.4421], ["O", 0.1305, 0.4394, 0.4244], ["O", 0.4196, 0.7126, 0.7878], ["Al", 0.5029, 0.6467, 0.8333], ["Al", 0.9433, 0.0746, 0.4169], ["O", 0.8595, 0.5613, 0.5201], ["O", 0.134, 0.94, 0.503], ["Al", 0.8584, 0.2029, 0.656], ["O", 0.4704, 0.2949, 0.4412], ["O", 0.8622, 0.4863, 0.7504], ["Si", 0.0286, 0.6813, 0.4022], ["Si", 0.2256, 0.025, 0.6584], ["O", 0.121, 0.6713, 0.358], ["O", 0.4857, 0.4764, 0.5072], ["Al", 0.2342, 0.6109, 0.7696], ["O", 0.192, 0.6, 0.7075], ["O", 0.3873, 0.0305, 0.4772], ["O", 0.8796, 0.1219, 0.2679], ["O", 0.5552, 0.0477, 0.7237], ["Al", 0.9963, 0.0827, 0.2917], ["O", 0.1553, 0.96, 0.7799], ["Si", 0.7277, 0.558, 0.381], ["O", 0.6512, 0.5537, 0.4329], ["Al", 0.9895, 0.6331, 0.7905], ["O", 0.4107, 0.4689, 0.8311], ["O", 0.0796, 0.9561, 0.6853], ["Si", 0.7508, 0.328, 0.7399], ["O", 0.2889, 0.6204, 0.5067], ["O", 0.4767, 0.9769, 0.8182], ["Al", 0.8021, 0.8912, 0.8042], ["Si", 0.6877, 0.8864, 0.4667], ["O", 0.9191, 0.3696, 0.4805], ["O", 0.1364, 0.647, 0.808], ["Si", 0.9677, 0.5203, 0.5027], ["O", 0.071, 0.6293, 0.4585], ["Si", 0.2652, 0.0574, 0.4754], ["O", 0.1562, 0.0651, 0.8785], ["O", 0.8957, 0.8834, 0.7562], ["O", 0.6442, 0.4627, 0.8225], ["O", 0.3415, 0.3387, 0.3483], ["Al", 0.2294, 0.6053, 0.4483], ["Si", 0.2826, 0.3755, 0.7938], ["Al", 0.3787, 0.2401, 0.3858], ["O", 0.8516, 0.1071, 0.7075], ["O", 0.4552, 0.8502, 0.6653], ["O", 0.7356, 0.6965, 0.5154], ["Al", 0.6206, 0.2194, 0.5766], ["Si", 0.9978, 0.3132, 0.445], ["O", 0.2405, 0.3783, 0.6774], ["O", 0.8958, 0.6688, 0.8325], ["O", 0.9422, 0.5689, 0.6417], ["O", 0.366, 0.4787, 0.2609], ["O", 0.4409, 0.1595, 0.3439], ["O", 0.6327, 0.1819, 0.4186], ["Si", 0.3527, 0.3388, 0.6823], ["O", 0.9513, 0.791, 0.5718], ["Si", 0.6278, 0.5782, 0.6476], ["O", 0.7464, 0.6859, 0.3507], ["Si", 0.4672, 0.9934, 0.6692], ["Al", 0.7049, 0.086, 0.388], ["O", 0.873, 0.5711, 0.397], ["O", 0.3653, 0.9817, 0.2437], ["O", 0.7286, 0.2098, 0.7832], ["O", 0.7116, 0.6084, 0.9047], ["Al", 0.1129, 0.9772, 0.3709], ["O", 0.6504, 0.4127, 0.3539], ["O", 0.7907, 0.3424, 0.5868], ["O", 0.0002, 0.7319, 0.7347], ["O", 0.573, 0.7278, 0.4642], ["O", 0.5443, 0.8571, 0.5741], ["O", 0.9158, 0.0228, 0.8431], ["O", 0.1864, 0.2154, 0.81], ["Si", 0.405, 0.6318, 0.2795], ["O", 0.0758, 0.2528, 0.8928], ["Al", 0.4668, 0.7418, 0.6229], ["O", 0.3215, 0.9767, 0.6846], ["O", 0.02, 0.0621, 0.363], ["Si", 0.0752, 0.9409, 0.5599], ["Si", 0.4261, 0.8864, 0.2617], ["O", 0.7111, 0.9612, 0.3463], ["Si", 0.2828, 0.7203, 0.3528], ["O", 0.2992, 0.1859, 0.667], ["Si", 0.6752, 0.9984, 0.5629], ["O", 0.8669, 0.8913, 0.2912], ["Al", 0.1864, 0.4905, 0.6637], ["Al", 0.5538, 0.0734, 0.4704], ["Al", 0.2433, 0.0867, 0.8215], ["O", 0.5411, 0.2849, 0.5385], ["O", 0.0526, 0.8298, 0.4045], ["O", 0.3733, 0.8599, 0.3217], ["O", 0.817, 0.9178, 0.4331], ["O", 0.6838, 0.7105, 0.8209], ["Al", 0.1301, 0.2076, 0.5261], ["O", 0.5721, 0.6798, 0.6423], ["Al", 0.8798, 0.6008, 0.6956], ["O", 0.8833, 0.3163, 0.8753], ["O", 0.5585, 0.7137, 0.2961], ["Si", 0.817, 0.6559, 0.5537], ["O", 0.3769, 0.731, 0.2406], ["O", 0.6705, 0.9318, 0.7877], ["Si", 0.6069, 0.6108, 0.4793], ["O", 0.0405, 0.0298, 0.2265], ["O", 0.2955, 0.5955, 0.6134], ["Si", 0.9342, 0.4496, 0.6085], ["O", 0.0092, 0.3751, 0.6377], ["O", 0.7802, 0.2871, 0.6865], ["O", 0.1433, 0.2416, 0.2817], ["Al", 0.7173, 0.069, 0.7439], ["O", 0.0433, 0.5213, 0.5575], ["O", 0.2966, 0.6021, 0.3247], ["O", 0.1766, 0.9995, 0.3117], ["O", 0.3825, 0.3592, 0.7481], ["O", 0.5934, 0.2945, 0.7442], ["Si", 0.0324, 0.8901, 0.7407], ["Si", 0.0659, 0.1299, 0.8605], ["Al", 0.7231, 0.064, 0.2899], ["Al", 0.3372, 0.0754, 0.2891], ["O", 0.1694, 0.3549, 0.5523], ["Al", 0.2166, 0.52, 0.5562], ["O", 0.7528, 0.9633, 0.5193], ["Si", 0.5156, 0.8624, 0.8174], ["Al", 0.5133, 0.3524, 0.7861], ["O", 0.5846, 0.9722, 0.2528], ["O", 0.3637, 0.2403, 0.2594], ["O", 0.5333, 0.1081, 0.6263], ["O", 0.0405, 0.1988, 0.4671], ["Si", 0.4592, 0.3235, 0.4999], ["O", 0.8838, 0.1933, 0.4073], ["Al", 0.7107, 0.807, 0.327], ["O", 0.7757, 0.0937, 0.606], ["O", 0.0396, 0.059, 0.5587], ["O", 0.2349, 0.0908, 0.4171], ["O", 0.6964, 0.1719, 0.3305], ["O", 0.1998, 0.4452, 0.7822], ["Si", 0.7408, 0.6094, 0.8444], ["O", 0.4965, 0.4267, 0.656], ["Si", 0.2983, 0.3336, 0.2905], ["Al", 0.5257, 0.1209, 0.7798], ["O", 0.5312, 0.7916, 0.868], ["O", 0.7303, 0.6013, 0.6937], ["H", 0.1094, 0.1167, 0.2139], ["H", 0.9602, 0.0081, 0.2072], ["H", 0.9033, 0.832, 0.2884], ["H", 0.4192, 0.2807, 0.23], ["H", 0.0045, 0.2763, 0.8876], ["H", 0.8283, 0.2719, 0.8459], ["H", 0.7779, 0.6842, 0.9239], ["H", 0.8215, 0.2983, 0.9028]]}, "structure_after_r2scan": {"lattice_angstrom": [[11.46, 0.0, 0.0], [-5.73, 9.924, 0.0], [0.0, 0.0, 26.465]], "sites_fractional": [["Mo", 0.1348, 0.6193, 0.0637], ["Se", 0.801, 0.2868, 0.0013], ["Se", 0.8017, 0.2855, 0.1267], ["Mo", 0.3021, 0.9525, 0.0633], ["Se", 0.9673, 0.6186, 0.0011], ["Se", 0.9689, 0.6195, 0.1269], ["Mo", 0.1341, 0.118, 0.0635], ["Se", 0.8015, 0.7864, 0.0024], ["Se", 0.8018, 0.7866, 0.1268], ["Mo", 0.301, 0.4526, 0.0639], ["Se", 0.9669, 0.1183, 0.0011], ["Se", 0.9669, 0.1207, 0.1255], ["Mo", 0.4682, 0.7858, 0.0636], ["Se", 0.1356, 0.4536, 0.0006], ["Se", 0.1348, 0.4532, 0.1267], ["Mo", 0.4673, 0.2849, 0.0645], ["Se", 0.1347, 0.9517, 0.0006], ["Se", 0.1367, 0.9518, 0.126], ["Mo", 0.6336, 0.618, 0.0645], ["Se", 0.3012, 0.2854, 0.0011], ["Se", 0.2997, 0.285, 0.1268], ["Mo", 0.7999, 0.9529, 0.0639], ["Se", 0.4683, 0.6185, 0.001], ["Se", 0.4672, 0.6193, 0.1269], ["Mo", 0.6346, 0.1188, 0.0638], ["Se", 0.3017, 0.7855, 0.0005], ["Se", 0.3016, 0.7864, 0.1263], ["Mo", 0.801, 0.4527, 0.0645], ["Se", 0.4685, 0.12, 0.0009], ["Se", 0.4681, 0.1181, 0.1267], ["Mo", 0.9691, 0.7858, 0.064], ["Se", 0.6332, 0.4505, 0.0022], ["Se", 0.6339, 0.4517, 0.1275], ["Mo", 0.9688, 0.2874, 0.0633], ["Se", 0.6341, 0.9526, 0.0007], ["Se", 0.6337, 0.9522, 0.1269], ["O", 0.7148, 0.5814, 0.5977], ["O", 0.4182, 0.1854, 0.8104], ["O", 0.2957, 0.2106, 0.5077], ["Al", 0.6243, 0.2601, 0.3604], ["O", 0.3403, 0.743, 0.4107], ["O", 0.202, 0.9861, 0.6003], ["O", 0.632, 0.1086, 0.5331], ["O", 0.6258, 0.9811, 0.4429], ["O", 0.1376, 0.448, 0.4254], ["O", 0.419, 0.7183, 0.7892], ["Al", 0.504, 0.6522, 0.8344], ["Al", 0.9496, 0.0831, 0.4165], ["O", 0.8645, 0.5681, 0.521], ["O", 0.1411, 0.9482, 0.5035], ["Al", 0.8606, 0.212, 0.6574], ["O", 0.4771, 0.304, 0.4418], ["O", 0.8618, 0.4926, 0.7518], ["Si", 0.036, 0.6902, 0.4038], ["Si", 0.2277, 0.0319, 0.6589], ["O", 0.1278, 0.6787, 0.3597], ["O", 0.4917, 0.486, 0.5072], ["Al", 0.2334, 0.6179, 0.7709], ["O", 0.1928, 0.6076, 0.7087], ["O", 0.3945, 0.0399, 0.4775], ["O", 0.89, 0.1362, 0.2693], ["O", 0.557, 0.0542, 0.7246], ["Al", 0.0053, 0.0942, 0.2911], ["O", 0.156, 0.9667, 0.781], ["Si", 0.7365, 0.5693, 0.381], ["O", 0.6538, 0.5634, 0.4315], ["Al", 0.9873, 0.6387, 0.7928], ["O", 0.412, 0.4744, 0.8306], ["O", 0.0819, 0.9611, 0.6858], ["Si", 0.75, 0.3346, 0.741], ["O", 0.2948, 0.6289, 0.5079], ["O", 0.4774, 0.9829, 0.8193], ["Al", 0.8026, 0.8977, 0.8039], ["Si", 0.6948, 0.8964, 0.4677], ["O", 0.9259, 0.3779, 0.4814], ["O", 0.1355, 0.6536, 0.8092], ["Si", 0.9737, 0.5284, 0.5036], ["O", 0.0781, 0.6377, 0.4599], ["Si", 0.2719, 0.0664, 0.476], ["O", 0.1547, 0.0732, 0.8793], ["O", 0.8974, 0.8919, 0.756], ["O", 0.6461, 0.4692, 0.8204], ["O", 0.3515, 0.3497, 0.3494], ["Al", 0.2371, 0.6133, 0.4493], ["Si", 0.2822, 0.3816, 0.7939], ["Al", 0.3845, 0.2478, 0.3867], ["O", 0.8547, 0.1173, 0.7092], ["O", 0.4565, 0.8578, 0.6655], ["O", 0.7427, 0.7047, 0.5142], ["Al", 0.6244, 0.2274, 0.5775], ["Si", 0.0047, 0.3214, 0.4458], ["O", 0.2441, 0.3882, 0.6773], ["O", 0.8935, 0.6743, 0.835], ["O", 0.9454, 0.5775, 0.6424], ["O", 0.3757, 0.4887, 0.2618], ["O", 0.4493, 0.1696, 0.3451], ["O", 0.6412, 0.1928, 0.4195], ["Si", 0.3545, 0.3461, 0.6823], ["O", 0.956, 0.7989, 0.5719], ["Si", 0.6305, 0.5853, 0.6475], ["O", 0.7602, 0.6993, 0.3508], ["Si", 0.4698, 0.0016, 0.6701], ["Al", 0.7122, 0.0962, 0.3884], ["O", 0.8797, 0.581, 0.3996], ["O", 0.3747, 0.9906, 0.2452], ["O", 0.7277, 0.2166, 0.7842], ["O", 0.6885, 0.6049, 0.9026], ["Al", 0.1195, 0.9849, 0.3714], ["O", 0.662, 0.4245, 0.3536], ["O", 0.7946, 0.3502, 0.5878], ["O", 0.9997, 0.7379, 0.7367], ["O", 0.5786, 0.7381, 0.465], ["O", 0.5478, 0.8657, 0.5748], ["O", 0.9152, 0.03, 0.8428], ["O", 0.1861, 0.2219, 0.8101], ["Si", 0.4129, 0.6409, 0.2805], ["O", 0.0757, 0.2623, 0.8921], ["Al", 0.4693, 0.7497, 0.6234], ["O", 0.325, 0.9866, 0.6859], ["O", 0.0256, 0.0687, 0.3629], ["Si", 0.0805, 0.9486, 0.56], ["Si", 0.4348, 0.8951, 0.263], ["O", 0.7219, 0.9724, 0.3473], ["Si", 0.2897, 0.7275, 0.3537], ["O", 0.2986, 0.193, 0.6666], ["Si", 0.6793, 0.0068, 0.564], ["O", 0.8739, 0.9022, 0.2896], ["Al", 0.1889, 0.4998, 0.6647], ["Al", 0.5615, 0.0839, 0.4709], ["Al", 0.2425, 0.0931, 0.8229], ["O", 0.5463, 0.2944, 0.5395], ["O", 0.0613, 0.8392, 0.406], ["O", 0.3812, 0.8671, 0.323], ["O", 0.8251, 0.9275, 0.4348], ["O", 0.6843, 0.7174, 0.8193], ["Al", 0.1362, 0.2161, 0.5264], ["O", 0.5731, 0.686, 0.6426], ["Al", 0.8821, 0.6071, 0.6968], ["O", 0.8922, 0.3374, 0.8724], ["O", 0.5652, 0.7223, 0.299], ["Si", 0.8216, 0.6639, 0.5537], ["O", 0.3867, 0.7405, 0.2417], ["O", 0.6708, 0.9385, 0.7883], ["Si", 0.6121, 0.6201, 0.4787], ["O", 0.056, 0.0419, 0.2275], ["O", 0.2981, 0.6039, 0.6144], ["Si", 0.9379, 0.4583, 0.6093], ["O", 0.0117, 0.3833, 0.6391], ["O", 0.7818, 0.2959, 0.6875], ["O", 0.1532, 0.2518, 0.2831], ["Al", 0.7191, 0.0769, 0.7453], ["O", 0.048, 0.5289, 0.5587], ["O", 0.3021, 0.6093, 0.3252], ["O", 0.1873, 0.0087, 0.3132], ["O", 0.3813, 0.3637, 0.748], ["O", 0.5917, 0.2991, 0.7444], ["Si", 0.0338, 0.8966, 0.7414], ["Si", 0.0647, 0.1377, 0.8609], ["Al", 0.7328, 0.0753, 0.2905], ["Al", 0.3466, 0.0857, 0.2897], ["O", 0.1741, 0.363, 0.5529], ["Al", 0.2216, 0.528, 0.5571], ["O", 0.7578, 0.9717, 0.5208], ["Si", 0.5167, 0.8684, 0.8184], ["Al", 0.5116, 0.3574, 0.7863], ["O", 0.5936, 0.9808, 0.2544], ["O", 0.3747, 0.2515, 0.261], ["O", 0.5363, 0.1165, 0.6272], ["O", 0.0467, 0.2067, 0.4676], ["Si", 0.4652, 0.3327, 0.5003], ["O", 0.8915, 0.2031, 0.4075], ["Al", 0.7205, 0.8181, 0.3273], ["O", 0.7789, 0.1013, 0.6075], ["O", 0.0459, 0.0673, 0.5589], ["O", 0.241, 0.0998, 0.4179], ["O", 0.7037, 0.1817, 0.3311], ["O", 0.1996, 0.4519, 0.7829], ["Si", 0.7372, 0.6147, 0.8443], ["O", 0.4993, 0.4335, 0.6565], ["Si", 0.3082, 0.344, 0.2914], ["Al", 0.5251, 0.1263, 0.7809], ["O", 0.5342, 0.7977, 0.8687], ["O", 0.7333, 0.609, 0.6935], ["H", 0.1152, 0.1264, 0.2107], ["H", 0.9744, 0.9984, 0.2075], ["H", 0.9094, 0.8422, 0.2854], ["H", 0.4265, 0.29, 0.2306], ["H", 0.008, 0.2904, 0.8859], ["H", 0.8291, 0.283, 0.8461], ["H", 0.738, 0.6816, 0.9247], ["H", 0.8386, 0.3258, 0.9022]]}, "definitions": "The barrier for holes is the channel's valence edge less the insulator's, and that for electrons is the insulator's conduction edge less the channel's. By our own rule, the glass's valence edge passes over one filled level for every 20 anions, which in oxides usually puts it 0.2 to 0.7 eV under the highest, and with nitrogen can put it further. Its conduction edge passes over up to as many empty levels that are spread over fewer than ten atoms.", "run_times": ["r²SCAN and HSE06 on the channel in our DFT code, 2 runs (3 to 12 atoms): 10 to 58 s each on 16 vCPUs (AMD EPYC).", "melt, quench and vibrations of the glass with PET-MAD, 6 runs (121 atoms): 1,973 to 2,787 s each on 4 vCPUs (AMD EPYC).", "r²SCAN relaxation of the glass in our DFT code, 6 runs (121 atoms): 88 to 274 s each on 16 vCPUs (AMD EPYC).", "levels of the glass in our DFT code, once with HSE06 and twice with dielectric-dependent PBE0, 6 runs (121 atoms): 221 to 248 s each on 16 vCPUs (AMD EPYC).", "melt and quench of the film with PET-MAD, 16 runs (155 atoms): 986 to 2,612 s each on 4 vCPUs (AMD EPYC, Intel Xeon).", "relaxation of the sheet on the film with PET-MAD and D3, 16 runs (191 atoms): 326 to 920 s each on 4 vCPUs (AMD EPYC, Intel Xeon).", "r²SCAN+rVV10 relaxation of the stack in our DFT code, 16 runs (191 atoms): 73 to 183 s each on 16 vCPUs (AMD EPYC, Intel Xeon)."]}